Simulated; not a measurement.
{"formula": "CeAgCl5", "space_group": "C2/c", "property": "spin–orbit splittings at the band edges", "method": {"name": "r²SCAN with spin–orbit coupling", "program": "dft", "known_error": "In our tests on 11 semiconductors with no atom heavier than tellurium, r²SCAN's split-off energies were typically 5% under the measured ones (in Carrier and Wei, arXiv:cond-mat/0403409), while its gaps are usually too narrow, and its spin splittings have had only one test against measurement (Sakano et al., arXiv:1205.3005)."}, "notes": ["The bands, and so the gap, were made self-consistent with spin–orbit coupling, with no atom moved.", "The crystal has an inversion, which with time reversal keeps every level twofold, so no band's spins are split.", "Coordinates of k are in the reciprocal axes of the conventional cell.", "The remaining notes are on the crystal's structure and ground state.", "r²SCAN+rVV10 puts Cu's and Ag's filled d levels too high, so such a compound's gap is typically 1 to 2 eV too narrow, and can close."], "structure": {"cell": {"a": 6.673, "b": 12.624, "c": 9.635, "beta": 107.26}, "sites": [["Ag", "4e", 0, 0.0082, 0.25], ["Ce", "4c", 0.25, 0.25, 0], ["Cl", "4e", 0, 0.6619, 0.25], ["Cl", "8f", 0.0636, 0.1414, 0.4645], ["Cl", "8f", 0.1583, 0.4077, 0.1418]], "relaxed_in": "r²SCAN+rVV10", "starting_structure": "a calculated one from the Alexandria database"}, "values": {"r²SCAN_gap_without_the_coupling_eV": 0.94, "r²SCAN_gap_with_the_coupling_eV": 0.81, "valence_top_at": "near k = (0.1, 0.98, 0.04)", "conduction_bottom_at": "zone-boundary point k = (0.5, 0.5, −0.5)", "valence_spin_splitting_meV": 0, "valence_spin_splitting_coefficient_α_eV_Å": 0, "conduction_spin_splitting_meV": 0, "conduction_spin_splitting_coefficient_α_eV_Å": 0}, "ground_state": {"method": "r²SCAN+rVV10", "program": "dft", "energy_above_hull_meV_per_atom": 47, "magnetic_order": "none"}, "notes_on_the_results": {"notes": ["Without the coupling, neither edge is a threefold level that lies clear of the other bands, so no split-off energy is given."]}, "run_times": {"this_property": ["r²SCAN single point, 2 runs (14 atoms): 9 s (24 k-points) and 23 s (96 k-points) on 4 vCPUs (Intel Xeon).", "r²SCAN single point with band energies, 2 runs (14 atoms, 80 k-points): 8 s (bands at 33 k-points) and 16 s (bands at 126 k-points) on 16 vCPUs (AMD EPYC).", "r²SCAN+SOC single point with band energies (14 atoms, 45 k-points, with a search for the band edges over many further k-points): 20 s on 16 vCPUs (AMD EPYC).", "Together these used 14 vCPU-minutes."]}}